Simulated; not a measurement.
{"formula": "C10H15N5O2", "space_group": "P-1", "property": "effective masses", "method": {"name": "r²SCAN+rVV10 without spin–orbit coupling or phonons, as the bare bands' conductivity masses, averaged over each edge's carriers at 300 K", "program": "The DFT code and BoltzTraP2 26.3.1"}, "notes": ["A carrier's mass is the harmonic mean over directions.", "The distance to the next band is the least at one k-point, among the states within 0.1 eV of the edge.", "A density-of-states mass gives the effective density of states at 300 K, and can lie under the conductivity mass where a band isn't parabolic.", "Values are capped at 50 mₑ. A heavier mass is only rough, and the interpolation's noise can make it far too light.", "Coordinates of k are in the reciprocal axes of the conventional cell.", "The remaining notes are on the crystal's structure and ground state.", "In a crystal of molecules, the gap in r²SCAN+rVV10 was typically 35 to 45% narrower than by G₀W₀ in our tests."], "structure": {"cell": {"a": 7.683, "b": 8.535, "c": 9.287, "alpha": 69.67, "beta": 72.64, "gamma": 85.24}, "sites": [["C", "2i", -0.0181, 0.221, 0.3182], ["C", "2i", 0.0874, 0.3214, 0.1472], ["C", "2i", 0.1662, 0.3678, 0.6159], ["C", "2i", 0.1674, 0.1889, 0.7234], ["C", "2i", 0.2347, 0.0467, 0.9702], ["C", "2i", 0.2834, 0.0766, 0.0999], ["C", "2i", 0.2804, 0.2586, 0.091], ["C", "2i", 0.3158, 0.7674, 0.2541], ["C", "2i", 0.3237, 0.9504, 0.2232], ["C", "2i", 0.4267, 0.1459, 0.31], ["H", "2i", 0.0469, 0.9063, 0.671], ["H", "2i", 0.0135, 0.3171, 0.0648], ["H", "2i", 0.0561, 0.2135, 0.4042], ["H", "2i", 0.0338, 0.1269, 0.7677], ["H", "2i", 0.0611, 0.4366, 0.6763], ["H", "2i", 0.1485, 0.7213, 0.6467], ["H", "2i", 0.1009, 0.4529, 0.1334], ["H", "2i", 0.1379, 0.3733, 0.5058], ["H", "2i", 0.2067, 0.7092, 0.3642], ["H", "2i", 0.2657, 0.1144, 0.6642], ["H", "2i", 0.2905, 0.7408, 0.1562], ["H", "2i", 0.2978, 0.43, 0.5832], ["H", "2i", 0.3472, 0.3395, 0.9696], ["H", "2i", 0.4116, 0.8957, 0.4318], ["H", "2i", 0.4429, 0.7104, 0.2747], ["O", "2i", 0.2116, 0.9136, 0.956], ["O", "2i", 0.2184, 0.1945, 0.8586], ["N", "2i", 0.381, 0.9868, 0.336], ["N", "2i", 0.3892, 0.272, 0.1912], ["N", "2i", 0.4517, 0.4151, 0.1915], ["N", "2i", 0.4744, 0.6267, 0.6934], ["N", "2i", 0.4874, 0.7945, 0.615]], "relaxed_in": "r²SCAN+rVV10", "starting_structure": "a measured one from the Crystallography Open Database"}, "values": {"electron_mass_mₑ": 16, "electron_masses_by_direction_mₑ": {"at 10° from [101]": 8.1, "at 23° from [10−1]": 18, "at 10° from the normal to the ac plane": "over 50"}, "electron_density_of_states_mass_mₑ": 9.8, "effective_density_of_conduction_states_at_300_K_per_cm3": 7.7e+20, "conduction_bottom_at": "zone-boundary point k = (0, 0, 0.5)", "distance_to_the_next_conduction_band_eV": 0.29, "hole_mass_mₑ": 3.9, "hole_masses_by_direction_mₑ": {"at 12° from c": 2.7, "at 12° from the normal to the ac plane": 3.7, "at 12° from a": 7.5}, "hole_density_of_states_mass_mₑ": 3.4, "effective_density_of_valence_states_at_300_K_per_cm3": 1.6e+20, "valence_top_at": "Γ", "distance_to_the_next_valence_band_eV": 0.23}, "ground_state": {"method": "r²SCAN+rVV10", "program": "dft", "energy_above_hull_meV_per_atom": 224, "magnetic_order": "none"}, "notes_on_the_results": {"notes": ["Electrons, whose edge lies at the zone-boundary point k = (0, 0, 0.5): 8.11 mₑ at 10° from [101], 18.2 at 23° from [10−1] and 97 at 10° from the normal to the ac plane, with a harmonic mean of 15.9. Their density-of-states mass, with all bands and valleys, is 9.83 mₑ. At the edge's own wavevector, the next band lies 0.45 eV higher. Among the states within 0.1 eV of the edge, that vertical distance falls to about 0.29 eV.", "The remaining notes are on the crystal's structure and ground state.", "Its volume ends 11% smaller than in the measured structure from which it began. The calculation leaves out thermal and zero-point expansion."], "on_the_method": {"known_error": "We have no test on crystals of molecules or on bands as narrow as its electrons' and holes', whose masses depend strongly on the functional, and whose real carriers often hop as small polarons."}}, "run_times": {"this_property": ["r²SCAN+rVV10 single point with band energies, 4 runs (64 atoms, 18 k-points): from 11 s (bands at 58 k-points) to 49 s (bands at 320 k-points) on 16 vCPUs, summing to 2.4 min.", "BoltzTraP2, band interpolation and Boltzmann transport (64 atoms, 4 bands, 320 irreducible k-points): 4 s on 4 vCPUs (AMD EPYC).", "Together these used 38 vCPU-minutes."]}}